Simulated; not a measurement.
{"formula": "NaPaI4", "space_group": "C2/m", "property": "orbital make-up of the electronic states", "method": {"name": "r²SCAN+rVV10, with Löwdin's projections of the states", "program": "our DFT code", "known_error": "In our tests on 61 crystals, our DFT code and VASP agreed within 0.05 eV on a centre and 1 point on a share nine times in ten, but another choice of orbitals often changes a share by 10 to 60% of itself, and typically moves a centre by 0.1 eV, or by 0.3 for an early metal's d and 0.7 for a metal's p."}, "notes": ["Our DFT code projects the states on free atoms' orbitals, made orthogonal by Löwdin's method, and our own script averages over energy, so counts and shares are approximate.", "A shell's centre is the mean energy of the middle 80% of its filled states, over all its element's atoms, and its marks are the means around their 10% and 90% points. Its count includes its share of the bonds, so a formally empty shell has one too.", "Energies are from the valence-band top, and states are counted down to −12 eV, or −17 for Pa 6d and I 5p. A shell may have gaps between its marks, so its centre is a mean and needn't be a level. Weight in a distant band can pull a mark far out, and the centre too.", "In reality the 5f states of Pa are much changed by spin–orbit coupling and by correlation, which are left out, so their figures are only a rough guide.", "The shares of the highest filled and the lowest empty state are means over any states that are degenerate with them. Those within 0.3 eV can differ, since a flatter band nearby can outweigh that state.", "The rest of the states lies in shells that aren't named, such as most elements' outer s, or in no orbital, as between the atoms. Most metals' empty p shells aren't projected on, so their neighbours' counts and shares take in part of that weight.", "The d shell of Pa is wide enough to take in part of the neighbours' states, so its weight in the filled states can be too high.", "These states are calculated without spin–orbit coupling, which would split I 5p.", "The remaining notes are on the crystal's structure and ground state.", "Few compounds of Pa have been made, so a missing competing phase is likelier than usual.", "A partly filled 5f shell has several states in r²SCAN, and a calculation can end in one that is up to 0.1 eV per atom above the lowest, with another gap and another ranking of the magnetic orders.", "r²SCAN puts the filled 5f levels of protactinium too high and the empty ones too low, so the real gap may be much wider than r²SCAN's, as it was by 1.5 to 2 eV in our tests of three dioxides.", "With spin–orbit coupling a gap in r²SCAN+rVV10 is usually too narrow, so it needn't be nearer the real one than the gap without.", "r²SCAN+rVV10 can choose the wrong magnetic order, or give one to a crystal that really has none."], "caution": "The crystal's structure or ground state is in some doubt; see the notes after the results.", "values": {"filled_shells": {"Pa 6d": {"electrons_per_atom": 2.3, "centre_eV": null, "lower_mark_eV": null, "upper_mark_eV": -0.7}, "Pa 5f": {"electrons_per_atom": 2.0, "centre_eV": -0.65, "lower_mark_eV": -3.4, "upper_mark_eV": -0.1}, "I 5p": {"electrons_per_atom": 5.3, "centre_eV": -3.72, "lower_mark_eV": -4.8, "upper_mark_eV": -2.8}}, "shares_within_0.3_eV_of_the_valence_band_top_percent": {"Pa 5f": 89, "Pa 6d": 8, "I 5p": 2, "the rest": 2}, "shares_within_0.3_eV_of_the_conduction_band_bottom_percent": {"Pa 5f": 78, "Pa 6d": 10, "I 5p": 9, "the rest": 3}, "shares_of_the_highest_filled_state_percent": {"Pa 5f": 95, "I 5p": 1, "the rest": 4}, "shares_of_the_lowest_empty_state_percent": {"Pa 5f": 87, "I 5p": 13, "the rest": 1}, "other_spins_edge_below_the_valence_band_top_eV": 2.34, "other_spins_edge_above_the_conduction_band_bottom_eV": 0.22, "top_and_bottom_have_opposite_spins": false}, "structure": {"cell": {"a": 16.019, "b": 4.229, "c": 7.879, "beta": 117.39}, "sites": [["Na", "2a", 0, 0, 0], ["Pa", "2d", 0, 0.5, 0.5], ["I", "4i", 0.1342, 0, 0.7946], ["I", "4i", 0.3735, 0, 0.6991]], "relaxed_in": "r²SCAN+rVV10", "starting_structure": "a calculated one from the Alexandria database"}, "ground_state": {"method": "r²SCAN+rVV10", "program": "our DFT code", "energy_above_hull_meV_per_atom": 48, "magnetic_order": "ferromagnetic", "kind_of_order_is_decided_in_this_method": false}, "notes_on_the_results": {"notes": ["Part of Pa 6d lies far down, among the s bands, which pull its lower mark down to −12.6 eV, and can pull its centre too, which comes out at −4.56 eV, so neither is given as a value.", "The remaining notes are on the crystal's structure and ground state.", "The ground state's moments on protactinium are the spins alone, without the orbital moments that spin–orbit coupling brings. The real moments on protactinium, and their order, may be quite different, or they may vanish.", "The magnetic order is undecided, since the lowest states are too close to rank with confidence."]}, "run_times": {"this_property": ["Our DFT code, r²SCAN+rVV10 single point with density of states (6 atoms, 245 k-points, 1,568-point k-mesh for the density of states, spin-polarised): 2.0 min on 16 vCPUs (Intel Xeon)."]}}